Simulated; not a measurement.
{"material": "amorphous Hf₀.₅Si₀.₅O₁.₂₂N₀.₅₂ on Si", "family": "amorphous insulators on silicon, germanium and other cubic channels", "design": {"channel": "Si", "host": "Si", "guest": "Hf", "share": 0.5, "nitrogen": 0.3}, "what": "one cell of amorphous Hf₀.₅Si₀.₅O₁.₂₂N₀.₅₂", "formula": "Hf21N22O51Si21", "method": "Quenched from the melt with the learned potential PET-MAD, which also gave the vibrations, and relaxed with its cell in r²SCAN (our DFT code). The gap with vibrations is from one snapshot, so its difference from the gap at rest is noisy. A gap is at Γ. It passes over one filled level for every 20 anions, and up to as many empty ones that are spread over fewer than ten atoms. The optical permittivity is from r²SCAN in VASP.", "check_against_measurements": {"summary": "This method failed its check, against internal photoemission from one group on 12 channels and photoemission from seven groups on silicon. Between channels, a change in the insulator's conduction edge over the channel's valence edge was 0.68 eV off (root mean square), where 0.5 was allowed and predicting no change gives 0.70. A change of insulator was 0.69 eV off for electrons, against 0.64, and 0.87 for holes, against 0.92. Without silica, both were about twice as far off as predicting no change. Against internal photoemission, the conduction edges of insulators other than silica lay 0.5 eV too low on silicon, on average, and 0.5 eV too high on germanium. Barriers for holes were 0.7 eV too high on average, and Al₂O₃'s and HfO₂'s on silicon 0.9 to 2.3 eV too high. Nine of the alloy channels weren't compared, SiGe among them. The channel's gap, which the barrier for electrons subtracts, is unchecked, as are the density, the permittivity and the bonds.", "properties": {}}, "caveats": ["By our own rule, a cell is partly crystallised if its cations' strongest Bragg peak is over half a perfect crystal's. Glassy ones have 0.15 to 0.4 of it, and some lie between.", "The hybrid's gaps of these glasses can miss those of real films by about 2 eV either way. Silica's is 9.9 eV against a measured 8.9 (Afanas'ev and Stesmans, 2000)."], "quench_ps": 14.4, "partly_crystallised": false, "density_g_cm3": 6.263, "optical_permittivity_zz": 3.817, "gap_ev": {"r2scan": 3.764, "hse06": 4.542, "dielectric_dependent_pbe0": 5.407, "dielectric_dependent_pbe0_with_vibrations": 5.342}, "cations": {"Hf": {"anions_around": 6.286, "median_bond_angstrom": 2.157}, "Si": {"anions_around": 4.0, "median_bond_angstrom": 1.676}}, "largest_force_left_ev_angstrom": 0.021, "structure_from_learned_potential": {"lattice_angstrom": [[11.32, 0.0, 0.0], [0.0, 11.32, 0.0], [0.0, 0.0, 11.32]], "sites_fractional": [["N", 0.0293, 0.065, 0.0032], ["Hf", 0.2701, 0.9743, 0.6714], ["N", 0.4431, 0.0509, 0.9354], ["N", 0.2476, 0.5414, 0.5461], ["Hf", 0.7545, 0.6849, 0.5998], ["O", 0.3304, 0.1085, 0.2812], ["Si", 0.278, 0.0185, 0.374], ["Si", 0.9812, 0.0959, 0.6166], ["Si", 0.2938, 0.6043, 0.8782], ["O", 0.3171, 0.0734, 0.5055], ["O", 0.4858, 0.508, 0.5941], ["Hf", 0.5256, 0.396, 0.0543], ["O", 0.0755, 0.9792, 0.6019], ["Si", 0.8269, 0.9332, 0.3171], ["O", 0.7611, 0.9639, 0.9679], ["O", 0.1096, 0.7118, 0.4278], ["Hf", 0.3738, 0.7037, 0.603], ["Si", 0.2278, 0.4012, 0.6158], ["N", 0.0107, 0.4935, 0.4329], ["Si", 0.2173, 0.7947, 0.0916], ["N", 0.0428, 0.1447, 0.7496], ["N", 0.3179, 0.3191, 0.5245], ["O", 0.6116, 0.9481, 0.1452], ["O", 0.7995, 0.4884, 0.3421], ["O", 0.6708, 0.6493, 0.2467], ["Si", 0.0677, 0.0344, 0.8555], ["O", 0.5702, 0.0586, 0.35], ["N", 0.212, 0.9918, 0.8417], ["Si", 0.3961, 0.1917, 0.5602], ["N", 0.628, 0.1262, 0.8165], ["O", 0.7611, 0.2795, 0.4897], ["Si", 0.9767, 0.6677, 0.101], ["N", 0.2714, 0.7086, 0.2095], ["O", 0.3922, 0.6684, 0.4184], ["O", 0.8496, 0.894, 0.1814], ["O", 0.5714, 0.4686, 0.3791], ["O", 0.321, 0.8831, 0.386], ["Hf", 0.6383, 0.3969, 0.5382], ["Si", 0.3622, 0.767, 0.3118], ["N", 0.824, 0.4234, 0.9666], ["O", 0.5988, 0.9904, 0.5719], ["Hf", 0.687, 0.1117, 0.4836], ["Si", 0.966, 0.4597, 0.9396], ["N", 0.3515, 0.4828, 0.947], ["Hf", 0.9358, 0.916, 0.0197], ["Hf", 0.616, 0.0696, 0.0041], ["Si", 0.7724, 0.3366, 0.0858], ["O", 0.6178, 0.7049, 0.0013], ["O", 0.845, 0.7032, 0.0402], ["O", 0.5321, 0.2237, 0.5116], ["N", 0.0799, 0.4125, 0.654], ["Hf", 0.9269, 0.3681, 0.5451], ["O", 0.0249, 0.5456, 0.0396], ["O", 0.2953, 0.4283, 0.2905], ["Si", 0.5691, 0.8786, 0.6513], ["Hf", 0.3856, 0.4776, 0.4324], ["O", 0.6581, 0.878, 0.7606], ["O", 0.1701, 0.5889, 0.8096], ["O", 0.0999, 0.2065, 0.2444], ["O", 0.9523, 0.5433, 0.8209], ["Hf", 0.6937, 0.7754, 0.1327], ["Hf", 0.0116, 0.8177, 0.5347], ["O", 0.4587, 0.5255, 0.1571], ["Hf", 0.257, 0.3239, 0.9233], ["Si", 0.4739, 0.1427, 0.819], ["N", 0.2771, 0.9242, 0.0785], ["N", 0.1933, 0.3696, 0.0871], ["N", 0.0451, 0.3326, 0.9064], ["O", 0.4432, 0.281, 0.8733], ["O", 0.1377, 0.0083, 0.3705], ["O", 0.2445, 0.162, 0.0098], ["Si", 0.909, 0.5803, 0.3622], ["O", 0.4264, 0.8717, 0.6778], ["Si", 0.6722, 0.5102, 0.2764], ["Hf", 0.7761, 0.0076, 0.7789], ["N", 0.6762, 0.4238, 0.1588], ["O", 0.7752, 0.5004, 0.5737], ["O", 0.2307, 0.802, 0.6176], ["O", 0.3908, 0.6307, 0.772], ["O", 0.7305, 0.6374, 0.7623], ["Hf", 0.2926, 0.5367, 0.1283], ["N", 0.005, 0.2025, 0.5084], ["Hf", 0.0046, 0.1137, 0.3584], ["Hf", 0.4692, 0.448, 0.7744], ["O", 0.8687, 0.3297, 0.7206], ["Hf", 0.0494, 0.2307, 0.0756], ["N", 0.3901, 0.1285, 0.6969], ["Hf", 0.724, 0.5894, 0.9216], ["O", 0.2918, 0.3888, 0.7452], ["O", 0.2669, 0.6875, 0.991], ["N", 0.6013, 0.4618, 0.8966], ["O", 0.868, 0.81, 0.6351], ["Si", 0.5763, 0.936, 0.2859], ["O", 0.8662, 0.6882, 0.4481], ["O", 0.5802, 0.7496, 0.582], ["Si", 0.297, 0.0222, 0.9742], ["O", 0.6994, 0.8719, 0.3417], ["O", 0.9496, 0.6351, 0.2365], ["O", 0.4925, 0.8202, 0.2715], ["N", 0.0627, 0.786, 0.0731], ["Si", 0.11, 0.5879, 0.4965], ["O", 0.8497, 0.1786, 0.8711], ["N", 0.8334, 0.0661, 0.6156], ["Hf", 0.708, 0.2981, 0.8444], ["O", 0.4307, 0.271, 0.1268], ["O", 0.6025, 0.3439, 0.702], ["Hf", 0.2835, 0.2645, 0.2113], ["O", 0.0404, 0.6405, 0.6231], ["O", 0.9404, 0.9132, 0.3987], ["N", 0.6672, 0.2444, 0.0236], ["Si", 0.0619, 0.5442, 0.729], ["O", 0.8167, 0.0774, 0.338], ["O", 0.8902, 0.2743, 0.1397], ["Si", 0.9574, 0.2528, 0.8073], ["O", 0.9563, 0.9367, 0.8348]]}, "structure_after_r2scan": {"lattice_angstrom": [[11.121, -0.049, -0.006], [-0.049, 11.158, 0.116], [-0.006, 0.116, 11.673]], "sites_fractional": [["N", 0.0267, 0.0624, 0.999], ["Hf", 0.2691, 0.9717, 0.6774], ["N", 0.4418, 0.0478, 0.9307], ["N", 0.2476, 0.5418, 0.547], ["Hf", 0.7609, 0.6869, 0.5959], ["O", 0.3316, 0.1115, 0.2952], ["Si", 0.2855, 0.0159, 0.3861], ["Si", 0.9841, 0.0994, 0.6221], ["Si", 0.2951, 0.6134, 0.8758], ["O", 0.3284, 0.066, 0.5126], ["O", 0.4849, 0.5155, 0.5909], ["Hf", 0.5244, 0.388, 0.0498], ["O", 0.0808, 0.9834, 0.6116], ["Si", 0.8284, 0.9342, 0.3158], ["O", 0.7532, 0.9586, 0.9702], ["O", 0.1126, 0.711, 0.4255], ["Hf", 0.3772, 0.7003, 0.5963], ["Si", 0.2273, 0.4012, 0.619], ["N", 0.0083, 0.4908, 0.436], ["Si", 0.2182, 0.7965, 0.091], ["N", 0.044, 0.1462, 0.7537], ["N", 0.3134, 0.317, 0.5289], ["O", 0.6127, 0.9597, 0.1504], ["O", 0.7947, 0.4808, 0.3423], ["O", 0.6673, 0.6435, 0.2398], ["Si", 0.0656, 0.0305, 0.8572], ["O", 0.5677, 0.0569, 0.3562], ["N", 0.2094, 0.9796, 0.8432], ["Si", 0.3955, 0.1912, 0.5657], ["N", 0.6273, 0.1305, 0.8176], ["O", 0.7606, 0.2807, 0.4971], ["Si", 0.975, 0.6646, 0.1052], ["N", 0.2733, 0.7067, 0.2045], ["O", 0.3921, 0.6642, 0.4122], ["O", 0.8504, 0.9009, 0.1831], ["O", 0.5661, 0.4627, 0.3769], ["O", 0.3305, 0.8796, 0.383], ["Hf", 0.635, 0.3995, 0.5395], ["Si", 0.3634, 0.7634, 0.3066], ["N", 0.8217, 0.4309, 0.9678], ["O", 0.5958, 0.993, 0.5748], ["Hf", 0.6882, 0.1115, 0.4856], ["Si", 0.9664, 0.4642, 0.9399], ["N", 0.3483, 0.4879, 0.9428], ["Hf", 0.9305, 0.9126, 0.0208], ["Hf", 0.6122, 0.0709, 0.0045], ["Si", 0.7727, 0.3377, 0.0828], ["O", 0.6136, 0.7097, 0.9993], ["O", 0.8416, 0.7033, 0.0461], ["O", 0.5325, 0.2254, 0.5165], ["N", 0.0787, 0.4135, 0.6597], ["Hf", 0.9253, 0.3677, 0.551], ["O", 0.0271, 0.5465, 0.0393], ["O", 0.2976, 0.427, 0.2897], ["Si", 0.5689, 0.8784, 0.6532], ["Hf", 0.3819, 0.4748, 0.43], ["O", 0.6601, 0.8781, 0.7586], ["O", 0.1716, 0.5991, 0.8043], ["O", 0.1021, 0.1916, 0.2401], ["O", 0.9541, 0.5493, 0.8227], ["Hf", 0.6836, 0.7762, 0.1311], ["Hf", 0.0288, 0.8242, 0.5318], ["O", 0.458, 0.5174, 0.1493], ["Hf", 0.2533, 0.3268, 0.9193], ["Si", 0.4717, 0.1445, 0.819], ["N", 0.2774, 0.9296, 0.0804], ["N", 0.1975, 0.3633, 0.0871], ["N", 0.0455, 0.336, 0.9083], ["O", 0.4421, 0.2832, 0.8734], ["O", 0.1425, 0.0025, 0.3939], ["O", 0.2389, 0.1605, 0.9903], ["Si", 0.905, 0.5764, 0.3616], ["O", 0.4247, 0.867, 0.68], ["Si", 0.668, 0.5021, 0.2734], ["Hf", 0.7755, 0.0127, 0.7836], ["N", 0.6731, 0.4145, 0.1604], ["O", 0.7771, 0.5011, 0.5735], ["O", 0.2281, 0.8034, 0.6065], ["O", 0.3926, 0.6366, 0.7688], ["O", 0.7319, 0.6398, 0.7573], ["Hf", 0.2919, 0.5365, 0.12], ["N", 0.0087, 0.2029, 0.511], ["Hf", 0.0092, 0.1108, 0.3665], ["Hf", 0.4701, 0.4546, 0.7724], ["O", 0.8672, 0.3335, 0.7257], ["Hf", 0.0531, 0.2251, 0.075], ["N", 0.3858, 0.1308, 0.7007], ["Hf", 0.7216, 0.5976, 0.9156], ["O", 0.2929, 0.3909, 0.7445], ["O", 0.2687, 0.6945, 0.9872], ["N", 0.5996, 0.4652, 0.8958], ["O", 0.8793, 0.8109, 0.6239], ["Si", 0.5769, 0.9387, 0.2862], ["O", 0.8584, 0.6854, 0.4397], ["O", 0.5813, 0.7518, 0.5815], ["Si", 0.2945, 0.0193, 0.9689], ["O", 0.6994, 0.8709, 0.3417], ["O", 0.9505, 0.6252, 0.2363], ["O", 0.4958, 0.8179, 0.2622], ["N", 0.0617, 0.7857, 0.0768], ["Si", 0.1083, 0.5867, 0.4964], ["O", 0.8495, 0.1798, 0.8724], ["N", 0.8335, 0.068, 0.6226], ["Hf", 0.7078, 0.303, 0.8421], ["O", 0.4312, 0.257, 0.1241], ["O", 0.6014, 0.3506, 0.702], ["Hf", 0.2876, 0.2641, 0.2153], ["O", 0.0388, 0.6401, 0.619], ["O", 0.9438, 0.9153, 0.397], ["N", 0.6676, 0.2461, 0.0184], ["Si", 0.0617, 0.5479, 0.7287], ["O", 0.8178, 0.0801, 0.3423], ["O", 0.8927, 0.2738, 0.1328], ["Si", 0.9596, 0.2559, 0.8099], ["O", 0.9506, 0.9329, 0.8393]]}, "run_times": ["r²SCAN and HSE06 on the channel's crystal in our DFT code (8 atoms): 26 s on 16 vCPUs (Intel Xeon).", "melt, quench and vibrations of the glass with PET-MAD, 6 runs (115 atoms): 854 to 1,051 s each on 4 vCPUs (Intel Xeon).", "r²SCAN relaxation of the glass in our DFT code, 6 runs (115 atoms): 236 to 653 s each on 16 vCPUs (AMD EPYC, Intel Xeon).", "levels of the glass in our DFT code, once with HSE06 and twice with dielectric-dependent PBE0, 6 runs (115 atoms): 371 to 862 s each on 16 vCPUs (AMD EPYC, Intel Xeon).", "melt and quench of the insulator on the channel with PET-MAD, 10 runs (228 atoms): 1,115 to 1,429 s each on 16 vCPUs (AMD EPYC).", "r²SCAN relaxation of the stack in our DFT code, 10 runs (228 atoms): 126 to 546 s each on 16 vCPUs (AMD EPYC, Intel Xeon)."]}